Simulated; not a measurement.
{"formula": "MgPd4Sn", "space_group": "C2/m", "property": "Mössbauer parameters", "of": {"nucleus": "119Sn"}, "method": {"name": "r²SCAN", "program": "dft", "known_error": "In our tests its isomer shifts missed 27 measured ones by 0.12 mm/s on average, and its splittings were typically a quarter off, and too large for tin(II)."}, "notes": ["The parameters are for atoms at rest. Velocities are for the γ ray of 23.87 keV. The splitting has the sign of eQVzz, for the excited level's tabulated quadrupole moment Q of −132 mb (Stone, IAEA, INDC(NDS)-0833, 2021).", "The isomer shift is against CaSnO₃ or SnO₂, from the density at the nucleus by a straight line that is fitted to the measured shifts of 27 sites. How well it ranks similar crystals hasn't been tested.", "Spin–orbit coupling is left out, which can move the gradients at and beside Sn. In our tests it moved some heavy elements' by next to nothing, and Bi's in Bi₂Se₃ by over half.", "Where the asymmetry is near 1, the signs and Vzz's axis say little."], "values": {"sites": {"Sn": {"isomer_shift_mm_per_s": 1.53, "quadrupole_splitting_mm_per_s": 0.15, "Vzz_1e21_V_per_m2": -1.54, "asymmetry": 0.97, "Vzz_axis": "along b"}}}, "structure": {"cell": {"a": 9.309, "b": 3.704, "c": 5.89, "beta": 108.87}, "sites": [["Mg", "2a", 0, 0, 0], ["Pd", "4i", 0.3353, 0, 0.1688], ["Pd", "4i", 0.341, 0, 0.6712], ["Sn", "2c", 0, 0, 0.5]], "relaxed_in": "r²SCAN", "starting_structure": "a calculated one from the Alexandria database"}, "ground_state": {"method": "r²SCAN", "program": "dft", "energy_above_hull_meV_per_atom": 93, "magnetic_order": "none"}, "notes_on_the_results": {"notes": ["At Sn, a coarser mesh of k-points changes the quadrupole splitting by 0.02 mm/s.", "By Löwdin's projections, Sn's valence shell holds 1.40 s and 2.82 p electrons, of which the p orbital along the axis of Vzz holds 0.90 electrons, and the two across it 0.96 each on average. These counts move charge from anions to cations, so they compare only between sites with like neighbours, and to about 0.03 electron. In our tests an imbalance of under 0.2 electron followed the gradient poorly. In a few test crystals an s electron was worth about +3.6 mm/s of shift, and a p electron −0.4."]}, "run_times": {"this_property": ["r²SCAN single point with electric field gradients, 2 runs (6 atoms): 36 s (1,944 k-points) and 44 s (4,200 k-points) on 16 vCPUs (Intel Xeon).", "r²SCAN single point (6 atoms, 972 k-points): 29 s on 4 vCPUs (AMD EPYC).", "Together these used 23 vCPU-minutes."]}}